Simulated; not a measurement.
{"film": "amorphous In–Zn oxide (In:Zn = 2:1)", "defect": "an oxygen vacancy", "series": "Oxygen vacancies in amorphous In–Zn oxide (In:Zn = 2:1), from site to site", "method": "Plane-wave PAW DFT in our DFT code, at the one k-point (¼, ¼, ¼) and at the film's own fixed lattice. r²SCAN found the structures, with the middle of a smooth cutoff at 330 eV in the searches and then at 540 eV. HSE06, DD-PBE0 and HISS are single points at those structures, at 510 eV. DD-PBE0 has 1/ε∞ = 0.246 of exact exchange, by the film's calculated ε∞, and HISS is a double range-separated hybrid. An even number of electrons was relaxed without spin, and then tested for a lower magnetic state in r²SCAN, but in the hybrids only at saddles with a narrow gap. \"HSE06, relaxed\" is no single point, but has each structure converged again in HSE06. At each charge DFT relaxed starting structures about the site, and for a full shell that stayed there a learned potential proposed more. The lowest form at the site was taken, which needn't be the lowest in the cell. Where hops were searched, it then settled, step by step, into any lower minimum that it reaches with its electrons kept, either over less than 0.2 eV or, if that minimum is no hop away, by a way no higher than its lowest hop. Values are for the settled form unless they say otherwise. A vacancy lies at that O site of the perfect film which is left over when all O are matched to those by the least movement, so it can move while trapped electrons stay on some of the same metals. An ionised one often settles at another site, and its main level then includes that move. Annealing, which wasn't done, would let an ionised one find lower sites and the glass close up further about it, and so raise its levels. A formation energy has the Fermi level at the conduction edge, counts O from ½O₂ and H from ½H₂ at rest, and has Kumagai and Oba's correction for a charge's images. A level (q/q′) is the Fermi level at which those charges tie. Levels are counted from the same method's conduction edge in the perfect cell, with its atoms at rest, so a negative one is in the gap and a positive one in the band. That edge is at Γ, from a 2×2×2 mesh. Electrons that spread over more than a quarter of the atoms are the band's, and give no value. Atoms' shares and charges, lengths and harmonic wavenumbers are r²SCAN's. A free energy adds the ideal gas and three modes for each atom that comes or goes, and no other change in the film's vibrations or edges. To see whether the glass itself had relaxed, each full shell's form was undone, with any missing O put back in the best of up to 25 holes. A form one hop away wasn't, and may include such a gain. It's the end of one of the lowest few hops, and others may end lower. In, Ga and Zn count as bonded to O within 2.65, 2.35 and 2.5 Å, and to H within 2.45, 2.2 and 2.25. A bond to O is broken or made if it passes that by 0.15 Å on both sides. Coordinates are in Å from the O, the vacant site, the H or the middle of two H.", "film's_making": "The film is modelled by 8 cubic, periodic and stoichiometric cells of 168 atoms, with no surface and no hydrogen of their own. A learned potential cooled each from a melt, at 30 K/ps from 1,900 to 700 K, at no pressure. Most compositions were cooled more slowly, but those like this one then tend to crystallise. r²SCAN relaxed the cells to zero pressure, though a cube keeps a shear stress of about 1 GPa, and aged them: it put a vacancy (neutral, and +2) or a proton at each O, or a hydride beside each metal atom, relaxed, undid that and relaxed again, and kept any form that was over 0.04 eV lower with no O–O or metal–metal bond. A wider search can still find lower ones. A sputtered or ALD film isn't made so, and its structure may differ.", "known_errors": "At 34 sites r²SCAN's search was repeated with twice the effort and another seed. Of their 60 forms, 49 kept their energy within 0.05 eV. Seven came out lower, by up to 0.4 eV (about 30% of r²SCAN's gap), and four higher, by up to 0.75. Forms in five compositions were relaxed again in cells eight times as large, in r²SCAN at the lower cutoff and with no new search. Some bare vacancies then gave their electrons to the band, and fell by 0.4 to 1.5 eV (30% of r²SCAN's gap or more), so the small cell can hold forms that a film wouldn't. They were all three neutral ones whose filled level lay within 0.3 eV of the conduction edge, three of 13 from there to 0.7, and seven of nine at +1 within 0.6, but none of 13 deeper forms. With electrons kept at the defect, 39 levels moved by 0.05 eV (root mean square; 4% of that gap), and 81 formation energies by 0.06, but 20 others, in which more than five atoms move over 0.5 Å, by 0.18 (15%). At the same structures, 16 r²SCAN levels differed in VASP by 0.04 eV, and 40 formation energies by 0.07 (root mean squares; 3 and 5% of the gap). From each method's conduction edge, 29 levels lay on average 0.57 eV higher in r²SCAN than in the RPA with G₀W₀'s edge, and 0.40 higher in HSE06 (19 and 14% of G₀W₀'s gap). DD-PBE0's and HISS's differed from the RPA's by 2 and 5% of it (root mean squares), though their gaps are 17% wider. Where the ionised vacancy barely stays at its site, how far it settles depends on the search. ", "lab_check": "We found no measured thermodynamic level or formation energy of this defect in an amorphous film, so those and their trends with composition are unchecked. In crystalline ZnO, each method makes the vacancy deep, with no stable +1 charge, as is observed. Its filled level's depth there was 32% (1.0 eV) less than its absorption peak's energy in HSE06, which misses our bar of 0.8 eV, and 9 to 11% less in DD-PBE0 and HISS. With no bar set, 53 neutral vacancies' filled levels in amorphous InGaZnO₄ were compared with the mean optical depths of states in two sorts of transistor, which were put down to vacancies only by comparison with DFT. On average HSE06's were 17 and 31% too shallow, DD-PBE0's 36 and 13% too deep, and HISS's within 15%. HSE06's gap of amorphous InGaZnO₄ is 21% under measured ones, and DD-PBE0's and HISS's are 8 to 9% over.", "cell": {"atoms": "In48 Zn24 O96", "side_Å": 13.05, "film's_density_g/cm³": 6.48}, "site": "cell 1, site 127 (In3Zn), an O that was chosen at random, apart from its cell's others", "that_O_in_the_perfect_film": {"its_metals_(and_how_many_O_each_has)": "Zn at 2.08 Å (5 O), In at 2.08 Å (5 O), In at 2.12 Å (6 O), In at 2.19 Å (5 O)", "Bader_charge_e": -1.3, "electron's_potential_energy_over_the_mean_at_O_eV": 0.07, "atoms_within_3.5_Å_xyz": "O 0.00 0.00 0.00; Zn 1.27 -0.35 -1.61; In 0.24 -0.59 1.98; In 0.35 2.09 0.07; In -1.72 -1.23 -0.56; O -0.48 -1.31 -2.25; O -1.36 -1.93 1.50; O 1.85 1.60 -1.36; O 0.84 1.59 2.20; O -3.13 -0.06 0.41; O -1.33 2.47 -1.47; Zn -2.73 1.81 0.02; O -1.48 2.73 1.14; O 2.66 -1.62 -1.20"}, "cell's_gap_eV": {"r²SCAN": 0.94, "HSE06": 1.98, "DD-PBE0": 2.62, "HISS": 2.84, "HSE06, relaxed": 2.05}, "calculated_static_permittivity_in_the_correction": 14.2, "charges": [{"charge": "+2", "starting_structures": "28, of which 2 went to another place or bonding", "has_settled_at_another_O_site": {"its_metals_(and_how_many_O_each_has)": "Zn at 1.91 Å (4 O), In at 2.04 Å (5 O), In at 2.21 Å (6 O), In at 2.34 Å (6 O)", "Bader_charge_e": -1.28, "electron's_potential_energy_over_the_mean_at_O_eV": 0.22}, "from_the_chosen_site_Å": 3.31, "film's_change": {"furthest_move": "O by 3.36 Å", "move_over_0.5_Å": "2 O and 1 In", "bonds_broken": "3 In–O and 2 Zn–O", "bonds_made": "5 In–O and 1 Zn–O"}, "atoms_within_3.5_Å_xyz": "In 0.37 -0.44 1.90; Zn -1.30 -1.01 -1.37; O -1.69 -0.09 1.46; In 2.00 -0.74 -1.19; O 0.15 -0.32 -2.44; O 2.13 -1.09 0.94; O 1.98 1.33 -1.03; O 0.97 1.61 1.89; O -1.37 2.46 -0.39; In 0.69 2.78 0.02; O -2.90 0.00 -1.42; In -2.95 1.28 0.43; O -1.61 -2.74 -0.72; O 1.50 -2.78 -1.16; Zn 1.02 1.63 -2.77; O 0.16 -2.62 2.23", "formation_energy_eV": {"r²SCAN": 1.63, "HSE06": 1.89, "DD-PBE0": 2.47, "HISS": 3.11, "HSE06, relaxed": 2.02}, "of_which_the_images'_correction_in_r²SCAN_eV": 0.32, "formation_energy_at_the_chosen_site,_before_it_settles_eV": {"r²SCAN": 1.8, "HSE06": 2.14, "DD-PBE0": 2.71, "HISS": 3.43, "HSE06, relaxed": 2.25}, "to_add_for_a_free_energy_eV": {"for its O, against 0.2 bar of O₂": {"100 °C": -0.39}}}, {"charge": "+1", "starting_structures": "2, of which 2 gave electrons to the conduction band", "no_form": "r²SCAN found none here, and the hybrids weren't tried."}, {"charge": "0", "starting_structures": "34, of which 25 gave electrons to the conduction band", "no_form": "Its form gave its electrons to the conduction band at the full cutoff."}], "level_(+2/0)_from_the_conduction_edge_eV": "None is given: in r²SCAN the lowest form that held further electrons lost them when relaxed further, so there it's probably a shallow donor.", "note_on_the_runs": "A run of rough relaxations has up to four, with the time of all and the steps of the longest.", "run_times": ["rough r²SCAN relaxations of a search, in our DFT code, 20 runs (167 to 168 atoms): 58 to 716 s each on 4 vCPUs (AMD EPYC, Intel Xeon).", "relaxations with a learned potential, and not DFT, 2 runs (167 atoms): 7 to 8 s each on one shared H100.", "rough r²SCAN relaxations of a search, in our DFT code, 15 runs (167 to 168 atoms): 75 to 611 s each on 8 vCPUs (AMD EPYC).", "r²SCAN relaxation and single point, in our DFT code, 4 runs (167 to 168 atoms): 164 to 359 s each on 8 vCPUs (AMD EPYC).", "single points in HSE06, DD-PBE0, HISS, with the search for lower states, in our DFT code, 4 runs (167 to 168 atoms): 38 to 58 s each on one H200.", "HSE06 relaxation and single point, in our DFT code, 4 runs (167 to 168 atoms): 22 to 25 s each on one H200.", "the molecule O₂ in each method, in our DFT code (2 atoms): 246 s on 8 vCPUs (AMD EPYC).", "r²SCAN force constants by finite differences, in our DFT code (168 atoms): 158 s on 8 vCPUs (AMD EPYC).", "single points in r²SCAN, HSE06, DD-PBE0, HISS, with the search for lower states, in our DFT code (168 atoms): 126 s on one H200.", "single points in HSE06, with the search for lower states, in our DFT code (168 atoms): 40 s on one H200."]}